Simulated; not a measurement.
{"formula": "NdNi9Si2", "space_group": "I4_1/amd", "property": "optical response and colour of a metal", "method": {"name": "r²SCAN", "program": "our DFT code", "known_error": "In our tests on 21 metals, its reflectance near 633 nm missed the measured one by 4 percentage points in the median, but by 19 to 28 in copper, TiN and AuAl₂, and in an earlier test by 38 in VN."}, "notes": ["The spectrum is that of independent particles, without local fields or spin–orbit coupling. The free electrons' damping isn't calculated, but taken as 0.1 eV. The transitions between bands are smeared by 0.1 eV, and their lifetimes, which would smooth peaks and dips, are left out.", "A reflectance is a flat surface's at normal incidence, and the colour is that of its mirror reflection in daylight. They and ε are means over polarisations. The film is free-standing and has that mean ε, and the sunlight is AM1.5G. The sphere is far smaller than the wavelength, and a value for a range is a mean over photon energy.", "The 4f electrons of Nd are held in the core, so every transition from or to them is missing.", "The lowest plasmon is taken as the first energy at which ε₁ rises through zero with an ε₂ under 2, or under 5 if that zero is sharp. The strongest peak of energy loss can lie far higher. Over 8 eV ε₁ often grazes zero, so the plasmon can be many eV wide, and another zero could have counted. Its energy hasn't been tested against measurement.", "The remaining notes are on the crystal's structure and ground state.", "Nd is calculated as trivalent, with its 4f electrons held in the core, so their moment and levels are left out. Its PAW file is pslibrary's, regenerated with an added f projector that was set by agreement with VASP."], "structure": {"origin_choice": 2, "cell": {"a": 9.728, "c": 6.16}, "sites": [["Nd", "4a", 0, 0.75, 0.125], ["Ni", "4b", 0, 0.25, 0.375], ["Ni", "32i", 0.1249, 0.0463, 0.1887], ["Si", "8d", 0, 0, 0.5]], "relaxed_in": "r²SCAN", "starting_structure": "a calculated one from the Materials Project"}, "values": {"unscreened_plasma_energy_of_free_electrons_eV": 2.86, "least_unscreened_plasma_energy_over_polarisations_eV": 2.27, "polarisation_of_plasmon_and_onset": "along c", "lowest_plasmon_eV": 15.95, "interband_onset_eV": null, "reflectance_percent": {"450 nm": 61, "550 nm": 65, "633 nm": 67, "650 nm": 67}, "permittivity_at_633_nm": {"ε1": -11, "ε2": 24}, "interband_ε2": {"0.5 eV": 88, "0.75 eV": 72, "1 eV": 58, "1.25 eV": 46, "1.5 eV": 38, "2 eV": 24, "3 eV": 10, "5 eV": 6.2}, "plasmonic_quality_−ε1/ε2_at_633_nm": 0.47, "colour_CIELAB": {"L*": 85, "a*": -1, "b*": 4, "C*": 4}, "sunlight_absorbed_by_an_opaque_piece_percent": 33, "daylight_through_a_10_nm_film_percent": 21, "width_of_hyperbolic_range_eV": 0.0, "absorption_of_a_small_sphere_in_water_um2_per_um3": {"400 to 700 nm": 17, "700 to 1350 nm": 3.4}, "mean_interband_ε2_from_800_to_2500_nm": 59}, "ground_state": {"method": "r²SCAN", "program": "our DFT code", "energy_above_hull_meV_per_atom": 0, "magnetic_order_without_4f_moments": "none"}, "notes_on_the_results": {"notes": ["The free electrons' plasma energy is 2.86 eV (2.3 across c and 3.8 along c). The plasmon is given for light polarised along c, where the crystal conducts best. That polarisation's ε₁ first rises through zero at 5.98 eV, but with an ε₂ of 4.5 that is too damped to count as a plasmon. With such a loss a zero counts only if its width is under a fifth of its energy, and this one's width is 3.09 eV. The lowest zero that is sharp, or has little loss, is the plasmon at 15.95 eV.", "For light polarised along c, the ε₂ of the transitions between bands is already over 1 at 0.3 eV, the lowest energy that is looked at, so no onset is given. A clear window, in which it stays under 1 just above the plasmon, is looked for only where the plasmon lies under 5 eV.", "The absorption of a small sphere of it in water has no strong, clear peak between 0.5 and 5 eV, but rises to 62 μm² per μm³ by 5 eV. The sphere's plasmon needs ε₁ near −3.5 and a small ε₂.", "From 6.41 eV to 7.41 eV, ε₁ is negative for one polarisation and positive for another, and that is the widest of several such stretches. But to count as hyperbolic it has to be larger in size than ε₂ in both, and no such range is 0.05 eV wide. Within that stretch it comes nearest at 6.84 eV, where ε is −0.51 + 4.6i across c and 0.47 + 4.4i along c."]}, "run_times": {"this_property": ["Our DFT code, r²SCAN single point with independent-particle optics (24 atoms, 256 k-points, 128-point k-mesh for the optics, 377 bands, k·p interpolation between the k-points): 2.2 min on 16 vCPUs (AMD EPYC)."]}}